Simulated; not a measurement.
{"material": "amorphous Si₇₅Mg₁₉Ca₆ oxide", "family": "silicate glasses and oxynitrides", "design": {"base": "Si", "second": "Mg", "second_percent": 19, "third": "Ca", "third_percent": 6, "fourth": null, "fourth_percent": 0, "nitrogen": 0}, "nominal_atomic_percent": {"Ca": 2.18, "Mg": 6.91, "O": 63.64, "Si": 27.27}, "method": "One cell of this glass, which learned potentials quenched from the melt and DFT then relaxed. One cell's values scatter about the glass's. Springs kept the hot anions from pairing. So fast a quench leaves more disorder than a real glass has, and the composition may really crystallise or unmix. VASP then calculated the cells in r²SCAN+rVV10 at one k-point, without spin. A cell counts as relaxed if no force is over 0.15 eV/Å. A learned potential proposes how the ions follow a strain or a field, and directions in which it slides are pinned. That can leave one cell's modulus a fifth too high. The moduli are Voigt's averages, an upper bound. Neighbours are counted within 1.32 times the cation's usual distance to its three nearest anions, and their means are over the cations. The mean bond length averages each kind of bond's median. The formation energy is from the elements' crystals and molecules, whose runs had their own cutoff and k-meshes, with no correction. The electrons' responses are plain r²SCAN's. The spectrum is of independent electrons on a finer mesh, with the empty bands raised by HSE06's shift. Tauc's line is fitted where α is 30,000 to 200,000 per cm, and no gap is given where it ends well below the cells' lowest transitions. The index is at 633 nm, from ε∞ in a finite field, with that spectrum's dispersion.", "check_against_measurements": {"summary": "Against measurements on dense films and bulk glasses of oxides and oxynitrides, this method's mean error, and its root-mean-square error in a change, were: density 1% low and 5% (45 cases); Young's modulus 18% low and 21% (29 cases); index 1% high and 3% (34 cases); dielectric constant κ 3% low and 37% (76 cases); Tauc gap 13% low and 23% (31 cases, and 1 with no value). Over amorphous materials of all sorts, they were 1% high and 2% for 50 bond lengths, and 1% high and 13% for 53 coordination numbers. No formation energy or thermal conductivity was compared.", "properties": {"density": {"bar": "met", "least_change_taken_as_resolved": "12%"}, "Young's modulus": {"bar": "missed, with an error in a change of 21% (23% among films), against a bar of 11% and 64% for predicting no change", "least_change_taken_as_resolved": "26%"}, "refractive index": {"bar": "missed, with an error in a change of 4.1% among films, against a bar of 3.5% and 19% for predicting no change", "least_change_taken_as_resolved": "7%"}, "dielectric constant κ": {"bar": "missed, with an error in a change of 37% (45% among films), against a bar of 15% and 90% for predicting no change", "least_change_taken_as_resolved": "57%"}, "Tauc gap": {"bar": "missed, with an error in a change of 23%, against a bar of 9% and 39% for predicting no change", "least_change_taken_as_resolved": "26%"}, "mean bond length": {"bar": "missed, with an error in a change of 2.7% among films, against a bar of 2% and 22% for predicting no change", "least_change_taken_as_resolved": "4%"}, "mean coordination number": {"bar": "missed, with an error in a change of 13% (15% among films), against a bar of 10% and 69% for predicting no change", "least_change_taken_as_resolved": "17%"}}}, "atoms_in_the_cell": {"Ca": 3, "Mg": 6, "O": 63, "Si": 27}, "density_g_per_cm3": 2.495, "youngs_modulus_gpa": 75.02, "mean_coordination": 4.167, "mean_bond_length_angstrom": 1.773, "formation_energy_ev_per_atom": -2.999, "bulk_modulus_gpa": 50.739, "shear_modulus_gpa": 29.922, "failures": [], "structure_from_the_learned_potential": {"cubic_cell_side_angstrom": 11.103, "positions_angstrom": {"Ca": [[2.72, 7.63, 1.597], [5.263, 1.107, 4.768], [4.599, 2.325, 8.828]], "Mg": [[6.948, 3.871, 6.156], [4.313, 8.115, 6.447], [6.595, 5.574, 8.512], [7.931, 2.749, 9.331], [10.658, 2.26, 2.92], [0.618, 9.267, 0.854]], "O": [[2.223, 5.977, 3.43], [8.172, 0.838, 0.308], [9.192, 7.672, 2.239], [4.892, 6.758, 3.003], [3.814, 6.42, 7.01], [0.884, 2.646, 6.97], [7.649, 8.207, 6.943], [9.782, 3.362, 10.134], [0.453, 7.307, 1.167], [9.076, 0.862, 5.343], [5.279, 5.181, 5.208], [6.907, 8.442, 2.959], [7.021, 2.726, 1.782], [4.851, 9.22, 10.471], [9.259, 0.588, 2.732], [3.453, 10.955, 9.138], [6.319, 2.117, 10.332], [2.219, 9.012, 10.795], [1.925, 10.825, 4.902], [1.096, 5.064, 7.836], [1.083, 0.128, 7.422], [10.542, 1.749, 0.869], [3.044, 3.99, 6.301], [7.667, 2.383, 7.316], [5.803, 0.493, 1.458], [1.405, 3.815, 2.958], [2.985, 9.614, 6.886], [6.747, 2.856, 4.505], [10.317, 5.878, 9.427], [2.968, 5.103, 1.053], [3.48, 11.102, 0.575], [4.232, 4.184, 3.104], [9.962, 7.02, 6.671], [0.492, 9.009, 6.181], [4.584, 0.76, 6.982], [7.707, 5.568, 6.827], [3.335, 3.706, 9.834], [7.799, 10.855, 7.354], [7.317, 9.229, 9.342], [4.6, 9.229, 2.165], [10.162, 10.22, 0.575], [1.042, 3.692, 0.091], [9.858, 1.308, 7.845], [1.021, 1.088, 2.936], [7.862, 4.76, 9.723], [4.908, 8.729, 4.79], [8.284, 7.02, 4.668], [9.523, 5.504, 0.744], [9.023, 9.518, 4.166], [1.762, 9.622, 2.472], [9.746, 9.233, 8.113], [0.653, 4.717, 5.332], [9.126, 3.368, 3.307], [5.76, 7.058, 9.224], [0.766, 7.66, 8.375], [10.647, 5.785, 3.144], [3.649, 0.372, 3.13], [5.16, 9.306, 7.9], [6.849, 4.946, 3.064], [6.91, 0.002, 4.054], [5.399, 4.214, 7.532], [1.836, 5.962, 10.106], [0.65, 1.698, 9.506]], "Si": [[1.973, 11.004, 3.273], [2.367, 4.546, 10.711], [0.01, 2.576, 10.704], [2.791, 4.639, 2.58], [8.565, 1.099, 6.87], [0.819, 5.148, 3.81], [0.353, 1.458, 7.925], [8.379, 8.169, 3.526], [8.136, 9.393, 7.955], [5.803, 8.608, 9.312], [8.385, 6.903, 6.269], [9.33, 4.983, 10.331], [6.757, 1.571, 0.695], [4.092, 10.546, 7.696], [1.565, 10.193, 6.29], [4.441, 10.845, 1.844], [0.74, 6.16, 8.953], [7.545, 3.415, 3.182], [3.409, 10.005, 10.491], [5.375, 5.291, 3.581], [1.45, 4.114, 6.618], [10.264, 6.581, 1.751], [5.363, 8.342, 3.342], [4.321, 5.01, 6.57], [8.474, 11.064, 4.072], [10.773, 8.24, 7.341], [9.519, 0.419, 1.105]]}}, "structure_relaxed_by_dft": {"cubic_cell_side_angstrom": 11.059, "positions_angstrom": {"Ca": [[2.713, 7.587, 1.57], [5.204, 1.151, 4.732], [4.579, 2.313, 8.781]], "Mg": [[6.926, 3.845, 6.162], [4.354, 8.057, 6.451], [6.555, 5.536, 8.507], [7.919, 2.722, 9.321], [10.631, 2.281, 2.895], [0.602, 9.23, 0.847]], "O": [[2.2, 5.951, 3.475], [8.167, 0.916, 0.259], [9.153, 7.666, 2.216], [4.835, 6.721, 2.966], [3.752, 6.389, 7.014], [0.893, 2.581, 6.92], [7.608, 8.164, 6.919], [9.776, 3.352, 10.075], [0.464, 7.273, 1.174], [9.027, 0.872, 5.313], [5.245, 5.199, 5.198], [6.858, 8.413, 2.906], [6.947, 2.707, 1.791], [4.836, 9.22, 10.438], [9.202, 0.594, 2.702], [3.444, 10.935, 9.08], [6.267, 2.129, 10.278], [2.191, 8.989, 10.731], [1.975, 10.788, 4.886], [1.103, 4.963, 7.876], [1.09, 0.071, 7.403], [10.537, 1.743, 0.867], [3.027, 3.956, 6.256], [7.641, 2.376, 7.313], [5.807, 0.439, 1.396], [1.346, 3.805, 2.973], [3.001, 9.542, 6.855], [6.718, 2.867, 4.501], [10.294, 5.884, 9.41], [2.954, 5.089, 1.094], [3.446, 0.029, 0.56], [4.188, 4.134, 3.14], [9.921, 6.97, 6.608], [0.503, 8.946, 6.096], [4.565, 0.773, 6.924], [7.668, 5.533, 6.816], [3.372, 3.711, 9.822], [7.76, 10.803, 7.32], [7.321, 9.192, 9.329], [4.55, 9.183, 2.139], [10.104, 10.182, 0.538], [1.062, 3.689, 0.092], [9.826, 1.272, 7.822], [1.031, 1.109, 2.95], [7.836, 4.736, 9.703], [4.886, 8.671, 4.771], [8.203, 6.985, 4.633], [9.5, 5.46, 0.765], [8.956, 9.487, 4.159], [1.755, 9.59, 2.455], [9.729, 9.183, 8.054], [0.612, 4.7, 5.36], [9.089, 3.375, 3.269], [5.732, 7.038, 9.198], [0.8, 7.605, 8.287], [10.577, 5.796, 3.174], [3.649, 0.386, 3.096], [5.175, 9.29, 7.876], [6.803, 4.937, 3.031], [6.847, 0.029, 4.016], [5.366, 4.188, 7.504], [1.871, 5.97, 10.085], [0.683, 1.673, 9.468]], "Si": [[1.981, 10.969, 3.259], [2.39, 4.547, 10.69], [0.043, 2.566, 10.655], [2.752, 4.611, 2.614], [8.528, 1.092, 6.846], [0.782, 5.144, 3.841], [0.366, 1.407, 7.894], [8.32, 8.142, 3.5], [8.115, 9.348, 7.922], [5.796, 8.59, 9.296], [8.337, 6.861, 6.233], [9.308, 4.965, 10.297], [6.72, 1.573, 0.675], [4.09, 10.508, 7.645], [1.586, 10.119, 6.249], [4.427, 10.798, 1.811], [0.766, 6.132, 8.928], [7.506, 3.415, 3.167], [3.381, 9.987, 10.433], [5.332, 5.268, 3.569], [1.437, 4.064, 6.61], [10.222, 6.559, 1.757], [5.32, 8.3, 3.311], [4.286, 4.991, 6.552], [8.414, 11.037, 4.043], [10.747, 8.186, 7.27], [9.486, 0.436, 1.081]]}}, "run_times": ["melt and quench on the learned potential PET-MAD-S 1.6 (with VASP's single points, to correct its pressure), 6 runs (99 atoms): 7,748 to 8,248 s each on 4 vCPUs (AMD EPYC).", "r²SCAN+rVV10 relaxation in VASP, 6 runs (99 atoms): 340 to 1,232 s each on 16 vCPUs (AMD EPYC).", "r²SCAN response to a field in VASP, 4 runs (99 atoms): 855 to 1,444 s each on 16 vCPUs (AMD EPYC, Intel Xeon).", "r²SCAN+rVV10 force constants in VASP, 4 runs (99 atoms): 600 to 1,283 s each on 16 vCPUs (AMD EPYC).", "r²SCAN+rVV10 elastic constants in VASP, 6 runs (99 atoms): 874 to 1,359 s each on 16 vCPUs (AMD EPYC).", "HSE06 levels in VASP, 4 runs (99 atoms): 120 to 258 s each on 16 vCPUs (AMD EPYC).", "r²SCAN optical spectrum in VASP, 4 runs (99 atoms): 466 to 784 s each on 16 vCPUs (AMD EPYC).", "r²SCAN response to a field in VASP (again, by damped steps, as the Born charges had missed their sum rule) (99 atoms): 2,422 s on 16 vCPUs (AMD EPYC)."]}